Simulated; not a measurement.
{"formula": "CaAs2", "space_group": "Cmcm", "property": "optical response and colour of a metal", "method": {"name": "r²SCAN", "program": "dft", "known_error": "In our tests on 21 metals, its reflectance near 633 nm missed the measured one by 4 percentage points in the median, but by 19 to 28 in copper, TiN and AuAl₂, and in an earlier test by 38 in VN."}, "notes": ["The spectrum is that of independent particles, without local fields or spin–orbit coupling. The free electrons' damping isn't calculated, but taken as 0.1 eV. The transitions between bands are smeared by 0.1 eV, and their lifetimes, which would smooth peaks and dips, are left out.", "The lowest plasmon is taken as the first energy at which ε₁ rises through zero with an ε₂ under 2, or under 5 if that zero is sharp. The strongest peak of energy loss can lie far higher. Over 8 eV ε₁ often grazes zero, so the plasmon can be many eV wide, and another zero could have counted. Its energy hasn't been tested against measurement."], "caution": "The crystal's structure or ground state is in some doubt; see the notes after the results.", "structure": {"cell": {"a": 4.211, "b": 16.757, "c": 3.814}, "sites": [["Ca", "4c", 0, 0.1126, 0.25], ["As", "4c", 0, 0.4507, 0.25], ["As", "4c", 0, 0.7445, 0.25]], "relaxed_in": "r²SCAN", "starting_structure": "a guess, made by putting other elements into another crystal's structure, and relaxing or resizing it with learned potentials"}, "values": {"unscreened_plasma_energy_of_free_electrons_eV": 5.19, "least_unscreened_plasma_energy_over_polarisations_eV": 0.92, "polarisation_of_plasmon_and_onset": "along a", "lowest_plasmon_eV": 16.22, "interband_onset_eV": null, "reflectance_percent": {"450 nm": 40, "550 nm": 55, "633 nm": 60, "650 nm": 61}, "permittivity_at_633_nm": {"ε1": -4.1, "ε2": 7.9}, "dip_in_reflectance": {"wavelength_nm": 420, "reflectance_percent": 34}, "interband_ε2": {"0.5 eV": 27, "0.75 eV": 24, "1 eV": 18, "1.25 eV": 13, "1.5 eV": 13, "2 eV": 7.2, "3 eV": 9.3, "5 eV": 7.3}, "plasmonic_quality_−ε1/ε2_at_633_nm": 0.52, "colour_CIELAB": {"L*": 79, "a*": 0, "b*": 15, "C*": 15}, "sunlight_absorbed_by_an_opaque_piece_percent": 39, "daylight_through_a_10_nm_film_percent": 44, "width_of_hyperbolic_range_eV": 0.75, "absorption_of_a_small_sphere_in_water_um2_per_um3": {"400 to 700 nm": 26, "700 to 1350 nm": 3.7}, "mean_interband_ε2_from_800_to_2500_nm": 18}, "ground_state": {"method": "r²SCAN", "program": "dft", "energy_above_hull_meV_per_atom": 81, "magnetic_order": "none"}, "notes_on_the_results": {"notes": ["A reflectance is a flat surface's at normal incidence, and the colour is that of its mirror reflection in daylight. They and ε are means over polarisations. The film is free-standing, and the sunlight is AM1.5G. The sphere is far smaller than the wavelength, and a value for a range is a mean over photon energy. The dip is the lowest clear local minimum from 390 to 750 nm, and its place is only rough.", "The crystal is so anisotropic that the film is calculated from the whole tensor of ε, and not from its mean. The film's value is the daylight that passes through flat grains which are much wider than the wavelength, averaged over all their orientations, for unpolarised light that falls face on. A single crystal 10 nm thick would pass 33 to 53%, depending on its orientation. A film whose grains are far smaller than its thickness would pass 44%, by Bruggeman's effective medium. We haven't tested either model of the grains against a measured film, and grains of a size between them can give a value outside both.", "The free electrons' plasma energy is 5.19 eV (7.0 along a, 0.9 along b and 5.6 along c). The plasmon is given for light polarised along a, where the crystal conducts best. That polarisation's ε₁ first rises through zero at 2.87 eV, but with an ε₂ of 2.9 that is too damped to count as a plasmon. With such a loss a zero counts only if its width is under a fifth of its energy, and this one's width is 0.57 eV. The lowest zero that is sharp, or has little loss, is the plasmon at 16.22 eV.", "Up to 8 eV, the mean ε₂ of the transitions between bands has local peaks of 12 at 3.3 eV and 9.8 at 5.3 eV. For light polarised along a, the ε₂ of the transitions between bands is already over 1 at 0.3 eV, the lowest energy that is looked at, so no onset is given. A clear window, in which it stays under 1 just above the plasmon, is looked for only where the plasmon lies under 5 eV.", "At 633 nm, by axis, ε is −11 + 4.8i along a, 8.5 + 7.9i along b and −9.6 + 11i along c. Depending on the polarisation, it reflects 81% along a, 33% along b and 66% along c, a contrast of 48 points.", "Between 0.5 and 5 eV, a small sphere of it in water absorbs with its most prominent peak at 2.52 eV, where its cross-section for each volume is 46 μm² per μm³ and ε is −3.5 + 2.5i for the polarisation that absorbs most. The sphere's plasmon needs ε₁ near −3.5 and a small ε₂.", "From 0.63 eV to 1.38 eV the crystal is hyperbolic: ε₁ is negative for one polarisation and positive for another, and in both larger in size than ε₂. The loss matters least at 1.04 eV, where ε is −54 + 15i along a, 16 + 7.5i along b and −33 + 32i along c. Its lower end is set by the positive ε₁, and just beyond it ε is 12 + 12i along b. Its upper end is set by the positive ε₁, and just beyond it ε is 14 + 14i along b. The next widest such range is from 1.93 to 2.61 eV.", "The remaining notes are on the crystal's structure and ground state.", "Another structure of this formula, one built by analogy with a form of CaSb₂, in space group P2_1/m, lies 59 meV per atom below the crystal."]}, "run_times": {"this_property": ["r²SCAN single point with independent-particle optics (6 atoms, 448 k-points, 224-point k-mesh for the optics, 90 bands, k·p interpolation between the k-points): 65 s on 4 vCPUs (Intel Xeon)."]}}